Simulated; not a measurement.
{"formula": "C8H16N4S2", "space_group": "P-1", "property": "Bader charges", "method": {"name": "r²SCAN+rVV10, with Bader's analysis of the density", "program": "our DFT code", "known_error": "In our tests on over 100 crystals, our DFT code's and VASP's mean charges of an element differed by 0.01 e in the median, and by about 0.3 e at most, in perchlorates, where our DFT code's match a calculation with all the electrons."}, "notes": ["Sites are numbered by element in the order of the structure's list, and are given only where an element's atoms differ by 0.05 e or more.", "A Bader charge is not an oxidation state: in a salt it's usually smaller, and in an alloy it also counts how the atoms share the space.", "Our own script averages the atoms' charges, and gives any maximum of the density on a bond between two like atoms of a non-metal or metalloid to those atoms."], "caution": "The crystal's structure or ground state is in some doubt; see the notes after the results.", "values": {"mean_charges_e": {"C": 0.31, "H": 0.14, "N": -1.19, "S": 0.0}, "charges_of_unlike_sites_e": {"H1": 0.03, "H2": 0.01, "H3": 0.04, "H4": 0.04, "H5": 0.04, "H6": 0.46, "H7": 0.02, "H8": 0.03, "H9": 0.53, "H10": 0.03, "H11": 0.02, "H12": 0.46, "H13": 0.53, "H14": 0.03, "H15": 0.02, "H16": 0.03, "N1": -1.32, "N2": -1.32, "N3": -1.06, "N4": -1.06}, "mean_basin_volumes_Å3": {"C": 7.9, "H": 5.5, "N": 13.2, "S": 31.4}}, "structure": {"cell": {"a": 5.993, "b": 8.275, "c": 11.964, "alpha": 76.47, "beta": 87.56, "gamma": 70.6}, "sites": [["C", "2i", 0.0319, 0.4317, 0.4633], ["C", "2i", 0.256, 0.1025, 0.7644], ["C", "2i", 0.2948, 0.1851, 0.2029], ["C", "2i", 0.3206, 0.9498, 0.7018], ["C", "2i", 0.3793, 0.0506, 0.1267], ["C", "2i", 0.3533, 0.9588, 0.3753], ["C", "2i", 0.3953, 0.8265, 0.2976], ["C", "2i", 0.4598, 0.5761, 0.0305], ["H", "2i", 0.1058, 0.2168, 0.2184], ["H", "2i", 0.1544, 0.2283, 0.7078], ["H", "2i", 0.1508, 0.0778, 0.8393], ["H", "2i", 0.168, 1.0075, 0.397], ["H", "2i", 0.2307, 0.032, 0.0877], ["H", "2i", 0.2043, 0.4869, 0.9175], ["H", "2i", 0.2278, 0.9915, 0.6178], ["H", "2i", 0.2294, 0.8223, 0.2662], ["H", "2i", 0.3164, 0.2889, 0.3832], ["H", "2i", 0.2748, 0.8376, 0.7522], ["H", "2i", 0.3258, 0.3086, 0.1635], ["H", "2i", 0.3563, 0.4507, 0.4514], ["H", "2i", 0.4069, 0.298, 0.8726], ["H", "2i", 0.4878, 0.093, 0.0582], ["H", "2i", 0.4596, 0.8984, 0.4554], ["H", "2i", 0.5017, 0.307, 0.6564], ["N", "2i", 0.2489, 0.3908, 0.427], ["N", "2i", 0.3719, 0.4035, 0.9132], ["N", "2i", 0.4226, 0.1112, 0.3158], ["N", "2i", 0.4735, 0.1214, 0.8037], ["S", "2i", 0.1659, 0.6564, 0.5669], ["S", "2i", 0.1757, 0.7051, 0.0223]], "relaxed_in": "r²SCAN+rVV10", "starting_structure": "a measured one from the Crystallography Open Database"}, "ground_state": {"method": "r²SCAN+rVV10", "program": "our DFT code", "energy_above_hull_meV_per_atom": 175, "magnetic_order": "none"}, "notes_on_the_results": {"notes": ["The basins leave out 2% of the cell, where the density is under 0.001 electrons per bohr³.", "The remaining notes are on the crystal's structure and ground state.", "In our tests on crystals of molecules, so narrow a gap in r²SCAN+rVV10 was typically 25 to 40% narrower than HSE06's, which may itself be too narrow."]}, "run_times": {"this_property": ["Our DFT code, r²SCAN+rVV10 single point with Bader charges (60 atoms, 80 k-points): 69 s on 16 vCPUs (Intel Xeon)."]}}